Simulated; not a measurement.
{"material": "amorphous Ti₀.₆Si₀.₄O₂ on AlGaAs₂", "family": "amorphous insulators on silicon, germanium and other cubic channels", "design": {"channel": "AlGaAs2", "host": "Ti", "guest": "Si", "share": 0.4, "nitrogen": 0}, "what": "one periodic stack of amorphous Ti₀.₆Si₀.₄O₂ and AlGaAs₂(001), with two interfaces", "formula": "Al24Ga24Ti27As40O102Si18", "method": "A stack is periodic, with two abrupt interfaces on AlGaAs₂(001), and has no native oxide, interlayer, hydrogen or fixed charge. Both of the channel's faces end in Al and Ga. The insulator has just enough extra anions to take the electrons of the faces' cut bonds. The channel is an unstrained, ordered cell of eight atoms, and not a random alloy. The insulator was melted and quenched between the faces by the learned potential PET-MAD, with every mass set to 25 u, under restraints that keep the channel whole, its back bonds free of anions, the anions apart and the film unpolarised. Then r²SCAN relaxed it for up to about eight steps at one k-point, with the channel's inner planes held, and lined up the two sides by the potentials at their atoms. The insulator's edges are medians over 6 cells of the glass alone, which PET-MAD quenched and r²SCAN relaxed. They are from PBE0 with 1/ε∞ of exact exchange, in one snapshot of PET-MAD's zero-point and 300 K vibrations. The channel's edges are HSE06's at r²SCAN's lattice, with the valence edge raised as spin–orbit coupling raises r²SCAN's. The code is our DFT code, but for the channel's lattice and spin–orbit shift and the glass's ε∞, which are VASP's.", "check_against_measurements": {"summary": "This method failed its check, against internal photoemission from one group on 12 channels and photoemission from seven groups on silicon. Between channels, a change in the insulator's conduction edge over the channel's valence edge was 0.68 eV off (root mean square), where 0.5 was allowed and predicting no change gives 0.70. A change of insulator was 0.69 eV off for electrons, against 0.64, and 0.87 for holes, against 0.92. Without silica, both were about twice as far off as predicting no change. Against internal photoemission, the conduction edges of insulators other than silica lay 0.5 eV too low on silicon, on average, and 0.5 eV too high on germanium. Barriers for holes were 0.7 eV too high on average, and Al₂O₃'s and HfO₂'s on silicon 0.9 to 2.3 eV too high. Nine of the alloy channels weren't compared, SiGe among them. The channel's gap, which the barrier for electrons subtracts, is unchecked, as are the density, the permittivity and the bonds.", "properties": {}}, "caveats": ["The potential feels no long-range field, and it sets where the ions near the interface end up, and so the interface's dipole. Melting eight pairs again in r²SCAN moved their mean barriers by up to 0.7 eV, and the standard errors leave that out.", "A stack has a gap if r²SCAN gives it over 0.3 eV at its one k-point. The others are averaged in, and the mean is unsound if they are the majority.", "By our own rule, a cell is partly crystallised if its cations' strongest Bragg peak is over half a perfect crystal's. Glassy ones have 0.15 to 0.4 of it, and some lie between.", "The hybrid's gaps of these glasses can miss those of real films by about 2 eV either way. Silica's is 9.9 eV against a measured 8.9 (Afanas'ev and Stesmans, 2000)."], "this_stack": {"electron_barrier_ev": 0.393, "hole_barrier_ev": 3.99, "r2scan_gap_at_one_k_point_ev": 1.043}, "mean_of_all_stacks": {"electron_barrier_ev": 0.273, "hole_barrier_ev": 4.11, "percent_with_a_gap": 90.0}, "partly_crystallised": false, "strongest_bragg_peak_of_the_cations": 0.175, "mean_atom_of_the_channel_faces": {"bonds_to_insulator_anions": 2.062, "bonds_to_insulator_cations": 0.062, "bonds_along_the_face": 0.0, "share_with_under_four_bonds": 0.0}, "largest_force_left_ev_angstrom": 0.084, "quench_ps": 13.8, "structure_from_learned_potential": {"lattice_angstrom": [[11.347, 0.0, 0.0], [0.0, 11.347, 0.0], [0.0, 0.0, 32.694]], "sites_fractional": [["Al", 0.0244, 0.0034, 0.4317], ["Ga", 0.2434, 0.2152, 0.4288], ["Al", 0.9776, 0.4746, 0.4308], ["Ga", 0.2736, 0.7876, 0.4333], ["Al", 0.4867, 0.9737, 0.4461], ["Ga", 0.7667, 0.2706, 0.4285], ["Al", 0.5233, 0.5253, 0.4441], ["Ga", 0.7172, 0.7327, 0.4326], ["As", 0.1276, 0.3676, 0.3916], ["As", 0.3863, 0.1111, 0.388], ["As", 0.1278, 0.8714, 0.3864], ["As", 0.3839, 0.6294, 0.395], ["As", 0.6146, 0.3794, 0.3932], ["As", 0.8786, 0.1196, 0.3916], ["As", 0.6149, 0.878, 0.3915], ["As", 0.8712, 0.6248, 0.3914], ["Al", 0.0007, 0.2476, 0.347], ["Ga", 0.253, 0.0024, 0.3457], ["Al", 0.9967, 0.7445, 0.3472], ["Ga", 0.2537, 0.5033, 0.3502], ["Al", 0.4986, 0.249, 0.3479], ["Ga", 0.7469, 0.9973, 0.3485], ["Al", 0.5, 0.7491, 0.3475], ["Ga", 0.7453, 0.4998, 0.3484], ["As", 0.1246, 0.125, 0.3037], ["As", 0.3754, 0.375, 0.3037], ["As", 0.1246, 0.625, 0.3037], ["As", 0.3754, 0.875, 0.3037], ["As", 0.6246, 0.125, 0.3037], ["As", 0.8754, 0.375, 0.3037], ["As", 0.6246, 0.625, 0.3037], ["As", 0.8754, 0.875, 0.3037], ["Al", 0.0, 0.0, 0.2603], ["Ga", 0.25, 0.25, 0.2603], ["Al", 0.0, 0.5, 0.2603], ["Ga", 0.25, 0.75, 0.2603], ["Al", 0.5, 0.0, 0.2603], ["Ga", 0.75, 0.25, 0.2603], ["Al", 0.5, 0.5, 0.2603], ["Ga", 0.75, 0.75, 0.2603], ["As", 0.1246, 0.375, 0.2169], ["As", 0.3754, 0.125, 0.2169], ["As", 0.1246, 0.875, 0.2169], ["As", 0.3754, 0.625, 0.2169], ["As", 0.6246, 0.375, 0.2169], ["As", 0.8754, 0.125, 0.2169], ["As", 0.6246, 0.875, 0.2169], ["As", 0.8754, 0.625, 0.2169], ["Al", 0.0, 0.25, 0.1735], ["Ga", 0.25, 0.0, 0.1735], ["Al", 0.0, 0.75, 0.1735], ["Ga", 0.25, 0.5, 0.1735], ["Al", 0.5, 0.25, 0.1735], ["Ga", 0.75, 0.0, 0.1735], ["Al", 0.5, 0.75, 0.1735], ["Ga", 0.75, 0.5, 0.1735], ["As", 0.1246, 0.125, 0.1302], ["As", 0.3754, 0.375, 0.1302], ["As", 0.1246, 0.625, 0.1302], ["As", 0.3754, 0.875, 0.1302], ["As", 0.6246, 0.125, 0.1302], ["As", 0.8754, 0.375, 0.1302], ["As", 0.6246, 0.625, 0.1302], ["As", 0.8754, 0.875, 0.1302], ["Al", 0.0031, 0.0021, 0.0846], ["Ga", 0.2469, 0.2461, 0.089], ["Al", 0.9931, 0.5038, 0.0874], ["Ga", 0.2446, 0.7548, 0.087], ["Al", 0.5001, 0.005, 0.0869], ["Ga", 0.747, 0.2502, 0.0834], ["Al", 0.4997, 0.502, 0.0879], ["Ga", 0.75, 0.7495, 0.0886], ["As", 0.1126, 0.3669, 0.0496], ["As", 0.3707, 0.1291, 0.0443], ["As", 0.1245, 0.8732, 0.0397], ["As", 0.3809, 0.6348, 0.0473], ["As", 0.6086, 0.3813, 0.0392], ["As", 0.8795, 0.1279, 0.0399], ["As", 0.6291, 0.8755, 0.0478], ["As", 0.8654, 0.6251, 0.0422], ["Al", 0.9942, 0.2686, 0.9963], ["Ga", 0.2958, 0.9632, 0.002], ["Al", 0.9724, 0.7601, 0.9982], ["Ga", 0.2401, 0.5034, 0.0182], ["Al", 0.4371, 0.2943, 0.0006], ["Ga", 0.7712, 0.9723, 0.0034], ["Al", 0.5037, 0.7628, 0.0025], ["Ga", 0.7068, 0.5401, 1.0], ["O", 0.5348, 0.8742, 0.4846], ["O", 0.4669, 0.0691, 0.8137], ["O", 0.1021, 0.1982, 0.9681], ["O", 0.6, 0.6593, 0.9778], ["O", 0.2419, 0.8152, 0.8718], ["Ti", 0.1395, 0.09, 0.9313], ["O", 0.4416, 0.8423, 0.6066], ["O", 0.1514, 0.9189, 0.8049], ["O", 0.1243, 0.6935, 0.8119], ["O", 0.1384, 0.0912, 0.4507], ["O", 0.1449, 0.0089, 0.5329], ["Ti", 0.9112, 0.8271, 0.5092], ["O", 0.8479, 0.4832, 0.6232], ["Si", 0.9587, 0.5532, 0.6424], ["O", 0.2637, 0.5082, 0.6455], ["O", 0.1378, 0.1447, 0.6624], ["Ti", 0.0278, 0.3702, 0.7942], ["O", 0.5518, 0.2129, 0.5324], ["O", 0.2635, 0.7075, 0.4817], ["Ti", 0.4209, 0.7211, 0.7819], ["O", 0.4333, 0.9459, 0.8856], ["O", 0.6681, 0.3014, 0.6334], ["O", 0.663, 0.7503, 0.6366], ["Si", 0.3742, 0.1514, 0.7875], ["Si", 0.849, 0.2628, 0.8514], ["O", 0.9036, 0.0823, 0.7222], ["O", 0.1916, 0.5693, 0.7419], ["O", 0.9641, 0.683, 0.5246], ["O", 0.7327, 0.5019, 0.9442], ["O", 0.6709, 0.0406, 0.9662], ["O", 0.1829, 0.1493, 0.8824], ["O", 0.7171, 0.9308, 0.8277], ["O", 0.9129, 0.6803, 0.6577], ["Ti", 0.4918, 0.5044, 0.5427], ["O", 0.7502, 0.2969, 0.8169], ["Si", 0.0568, 0.2227, 0.6309], ["O", 0.1472, 0.4631, 0.8109], ["Si", 0.6482, 0.8808, 0.5126], ["O", 0.969, 0.1807, 0.5105], ["O", 0.7897, 0.3067, 0.7354], ["O", 0.262, 0.0001, 0.9471], ["Si", 0.0297, 0.5599, 0.514], ["Ti", 0.3103, 0.9128, 0.5868], ["O", 0.8816, 0.3706, 0.4535], ["O", 0.468, 0.42, 0.6827], ["O", 0.0135, 0.9935, 0.927], ["O", 0.8928, 0.4532, 0.787], ["O", 0.6403, 0.4624, 0.5592], ["Ti", 0.2529, 0.0537, 0.4928], ["Si", 0.1331, 0.814, 0.8393], ["O", 0.9014, 0.359, 0.9687], ["Ti", 0.7424, 0.391, 0.5954], ["O", 0.149, 0.934, 0.7209], ["O", 0.0597, 0.5714, 0.6077], ["Ti", 0.4567, 0.173, 0.5737], ["Ti", 0.8787, 0.3089, 0.5116], ["O", 0.4404, 0.248, 0.7599], ["O", 0.6354, 0.6176, 0.456], ["O", 0.2327, 0.7714, 0.9521], ["Ti", 0.6676, 0.7736, 0.832], ["O", 0.0551, 0.5536, 0.4662], ["O", 0.2537, 0.3354, 0.7048], ["O", 0.4619, 0.6633, 0.5415], ["O", 0.7587, 0.8165, 0.4862], ["O", 0.3344, 0.6044, 0.8042], ["Si", 0.2914, 0.2279, 0.8672], ["O", 0.8295, 0.1263, 0.8646], ["O", 0.4823, 0.4959, 0.9124], ["Ti", 0.1168, 0.9865, 0.6695], ["O", 0.1269, 0.5977, 0.9937], ["Ti", 0.9209, 0.2394, 0.7134], ["Ti", 0.6195, 0.1566, 0.6495], ["Si", 0.7991, 0.3758, 0.9352], ["Si", 0.4796, 0.0581, 0.8625], ["Si", 0.1973, 0.5847, 0.7921], ["O", 0.215, 0.9301, 0.6303], ["O", 0.0121, 0.8275, 0.8665], ["O", 0.4899, 0.1701, 0.6823], ["Si", 0.1473, 0.6609, 0.95], ["O", 0.7359, 0.2302, 0.4844], ["O", 0.6714, 0.6866, 0.8793], ["O", 0.3242, 0.831, 0.7605], ["O", 0.3375, 0.4054, 0.9795], ["O", 0.4647, 0.4704, 0.4902], ["O", 0.4199, 0.1761, 0.8814], ["Si", 0.659, 0.6065, 0.7544], ["O", 0.9583, 0.4434, 0.5287], ["O", 0.1576, 0.5536, 0.5381], ["O", 0.1269, 0.3315, 0.6085], ["O", 0.2831, 0.3556, 0.8878], ["O", 0.4763, 0.2063, 0.9604], ["O", 0.6612, 0.4716, 0.771], ["O", 0.4271, 0.3082, 0.6038], ["Si", 0.8487, 0.9937, 0.6875], ["Ti", 0.4223, 0.4576, 0.6301], ["Ti", 0.3408, 0.8433, 0.9169], ["O", 0.8448, 0.3579, 0.8885], ["O", 0.9825, 0.9073, 0.4703], ["O", 0.6176, 0.075, 0.8802], ["Ti", 0.293, 0.6613, 0.5309], ["O", 0.3318, 0.9399, 0.4595], ["O", 0.5547, 0.1064, 0.46], ["Ti", 0.577, 0.6266, 0.9197], ["O", 0.5243, 0.6507, 0.7478], ["O", 0.8115, 0.2871, 0.5618], ["O", 0.9457, 0.2642, 0.6587], ["O", 0.3381, 0.4915, 0.5705], ["O", 0.4557, 0.7259, 0.9174], ["Ti", 0.0023, 0.0624, 0.5469], ["O", 0.744, 0.0678, 0.6657], ["O", 0.5137, 0.5749, 0.6136], ["O", 0.0127, 0.7197, 0.9453], ["O", 0.4181, 0.872, 0.9803], ["O", 0.2089, 0.564, 0.9203], ["O", 0.0313, 0.4863, 0.6796], ["O", 0.6435, 0.8118, 0.5557], ["O", 0.7022, 0.2716, 0.9396], ["O", 0.9812, 0.2678, 0.8329], ["O", 0.0137, 0.1347, 0.5953], ["Ti", 0.1834, 0.4752, 0.6965], ["O", 0.7202, 0.6885, 0.7897], ["Ti", 0.9391, 0.8637, 0.9156], ["O", 0.7285, 0.6196, 0.712], ["Ti", 0.6048, 0.1502, 0.9375], ["O", 0.5525, 0.0882, 0.6054], ["Si", 0.6308, 0.1399, 0.4992], ["O", 0.2511, 0.7864, 0.5603], ["O", 0.9102, 0.9299, 0.5507], ["O", 0.3029, 0.1977, 0.4841], ["O", 0.2924, 0.063, 0.7616], ["O", 0.355, 0.0511, 0.5564], ["Si", 0.7469, 0.0115, 0.8664], ["Si", 0.7697, 0.3823, 0.7771], ["O", 0.2903, 0.2271, 0.8181], ["Ti", 0.3316, 0.4601, 0.9238], ["Ti", 0.4116, 0.2891, 0.707], ["Si", 0.2261, 0.9356, 0.7625], ["O", 0.7943, 0.8705, 0.7035], ["O", 0.5139, 0.784, 0.8208], ["O", 0.0395, 0.2955, 0.7451], ["O", 0.7952, 0.9196, 0.9], ["Ti", 0.1788, 0.4762, 0.5931], ["O", 0.6848, 0.0199, 0.5198], ["O", 0.9625, 0.9602, 0.659], ["Ti", 0.5564, 0.7375, 0.5953], ["Ti", 0.7722, 0.7326, 0.6762], ["O", 0.8718, 0.8634, 0.9776]]}, "structure_after_r2scan": {"lattice_angstrom": [[11.347, 0.0, 0.0], [0.0, 11.347, 0.0], [0.0, 0.0, 32.694]], "sites_fractional": [["Al", 0.0183, 0.0042, 0.4272], ["Ga", 0.2453, 0.225, 0.4235], ["Al", 0.9812, 0.4805, 0.4309], ["Ga", 0.2767, 0.7847, 0.4333], ["Al", 0.4871, 0.9799, 0.4435], ["Ga", 0.7685, 0.2762, 0.4284], ["Al", 0.5242, 0.527, 0.4466], ["Ga", 0.7178, 0.7335, 0.432], ["As", 0.1258, 0.3731, 0.39], ["As", 0.3867, 0.1129, 0.3861], ["As", 0.1283, 0.8665, 0.3865], ["As", 0.384, 0.6276, 0.3958], ["As", 0.6143, 0.3825, 0.3942], ["As", 0.8727, 0.1228, 0.3906], ["As", 0.6151, 0.8776, 0.3911], ["As", 0.8707, 0.627, 0.3917], ["Al", 0.9999, 0.2475, 0.3465], ["Ga", 0.2514, 0.0003, 0.3452], ["Al", 0.9962, 0.7441, 0.3466], ["Ga", 0.255, 0.5052, 0.349], ["Al", 0.5013, 0.2512, 0.3473], ["Ga", 0.745, 0.9969, 0.3475], ["Al", 0.4995, 0.7478, 0.3474], ["Ga", 0.7452, 0.5005, 0.3484], ["As", 0.1246, 0.125, 0.3037], ["As", 0.3754, 0.375, 0.3037], ["As", 0.1246, 0.625, 0.3037], ["As", 0.3754, 0.875, 0.3037], ["As", 0.6246, 0.125, 0.3037], ["As", 0.8754, 0.375, 0.3037], ["As", 0.6246, 0.625, 0.3037], ["As", 0.8754, 0.875, 0.3037], ["Al", 0.0, 0.0, 0.2603], ["Ga", 0.25, 0.25, 0.2603], ["Al", 0.0, 0.5, 0.2603], ["Ga", 0.25, 0.75, 0.2603], ["Al", 0.5, 0.0, 0.2603], ["Ga", 0.75, 0.25, 0.2603], ["Al", 0.5, 0.5, 0.2603], ["Ga", 0.75, 0.75, 0.2603], ["As", 0.1246, 0.375, 0.2169], ["As", 0.3754, 0.125, 0.2169], ["As", 0.1246, 0.875, 0.2169], ["As", 0.3754, 0.625, 0.2169], ["As", 0.6246, 0.375, 0.2169], ["As", 0.8754, 0.125, 0.2169], ["As", 0.6246, 0.875, 0.2169], ["As", 0.8754, 0.625, 0.2169], ["Al", 0.0, 0.25, 0.1735], ["Ga", 0.25, 0.0, 0.1735], ["Al", 0.0, 0.75, 0.1735], ["Ga", 0.25, 0.5, 0.1735], ["Al", 0.5, 0.25, 0.1735], ["Ga", 0.75, 0.0, 0.1735], ["Al", 0.5, 0.75, 0.1735], ["Ga", 0.75, 0.5, 0.1735], ["As", 0.1246, 0.125, 0.1302], ["As", 0.3754, 0.375, 0.1302], ["As", 0.1246, 0.625, 0.1302], ["As", 0.3754, 0.875, 0.1302], ["As", 0.6246, 0.125, 0.1302], ["As", 0.8754, 0.375, 0.1302], ["As", 0.6246, 0.625, 0.1302], ["As", 0.8754, 0.875, 0.1302], ["Al", 0.0034, 0.0029, 0.0841], ["Ga", 0.2494, 0.2444, 0.0887], ["Al", 0.9937, 0.5035, 0.0871], ["Ga", 0.2447, 0.7549, 0.0869], ["Al", 0.5012, 0.0048, 0.0864], ["Ga", 0.7487, 0.2494, 0.0835], ["Al", 0.5002, 0.5021, 0.0878], ["Ga", 0.7515, 0.7475, 0.0886], ["As", 0.1167, 0.3683, 0.0492], ["As", 0.3737, 0.1301, 0.0423], ["As", 0.1255, 0.8737, 0.0387], ["As", 0.383, 0.6368, 0.0468], ["As", 0.6105, 0.3811, 0.0392], ["As", 0.8831, 0.1312, 0.0381], ["As", 0.6319, 0.8746, 0.0474], ["As", 0.8667, 0.6245, 0.041], ["Al", 0.0054, 0.2714, 0.9949], ["Ga", 0.2977, 0.9636, 0.001], ["Al", 0.9759, 0.7585, 0.9971], ["Ga", 0.2419, 0.5064, 0.0173], ["Al", 0.4418, 0.2977, 0.9994], ["Ga", 0.7744, 0.9719, 0.0032], ["Al", 0.507, 0.7625, 0.0016], ["Ga", 0.7092, 0.5366, 0.9991], ["O", 0.5336, 0.8856, 0.4842], ["O", 0.4743, 0.0742, 0.8141], ["O", 0.1177, 0.2022, 0.9677], ["O", 0.6027, 0.6574, 0.9768], ["O", 0.2509, 0.8305, 0.8708], ["Ti", 0.1481, 0.0949, 0.9303], ["O", 0.4543, 0.856, 0.6112], ["O", 0.1564, 0.9358, 0.8055], ["O", 0.131, 0.7107, 0.8115], ["O", 0.1314, 0.1003, 0.4425], ["O", 0.1587, 0.0276, 0.5307], ["Ti", 0.913, 0.8383, 0.5085], ["O", 0.8586, 0.5085, 0.6212], ["Si", 0.9659, 0.5768, 0.6431], ["O", 0.2612, 0.5172, 0.6503], ["O", 0.1474, 0.1564, 0.66], ["Ti", 0.0289, 0.392, 0.7923], ["O", 0.5407, 0.2132, 0.5276], ["O", 0.2778, 0.7097, 0.4835], ["Ti", 0.4227, 0.7312, 0.7819], ["O", 0.4518, 0.9479, 0.8866], ["O", 0.6831, 0.3317, 0.6378], ["O", 0.6783, 0.7676, 0.6356], ["Si", 0.3853, 0.1582, 0.7873], ["Si", 0.8503, 0.2708, 0.8475], ["O", 0.9227, 0.1024, 0.723], ["O", 0.1883, 0.5729, 0.7436], ["O", 0.9685, 0.6937, 0.5224], ["O", 0.7367, 0.4939, 0.9439], ["O", 0.6642, 0.0326, 0.9673], ["O", 0.1823, 0.1535, 0.8799], ["O", 0.7161, 0.9351, 0.8279], ["O", 0.9212, 0.7023, 0.6603], ["Ti", 0.4963, 0.5057, 0.5473], ["O", 0.751, 0.309, 0.8137], ["Si", 0.0658, 0.234, 0.6287], ["O", 0.1442, 0.4802, 0.8145], ["Si", 0.6493, 0.8909, 0.5111], ["O", 0.9726, 0.1915, 0.5095], ["O", 0.797, 0.3209, 0.7329], ["O", 0.2723, 0.0048, 0.9451], ["Si", 0.0358, 0.5702, 0.5131], ["Ti", 0.3209, 0.927, 0.5932], ["O", 0.8838, 0.3771, 0.4534], ["O", 0.4736, 0.4337, 0.6843], ["O", 0.0189, 0.0017, 0.9296], ["O", 0.892, 0.4707, 0.785], ["O", 0.6507, 0.4883, 0.5615], ["Ti", 0.2389, 0.0574, 0.4827], ["Si", 0.1393, 0.8302, 0.8398], ["O", 0.9233, 0.3655, 0.9647], ["Ti", 0.7526, 0.4119, 0.596], ["O", 0.1493, 0.9492, 0.7222], ["O", 0.0688, 0.6008, 0.6095], ["Ti", 0.4714, 0.1957, 0.576], ["Ti", 0.881, 0.3195, 0.5113], ["O", 0.4571, 0.2502, 0.7591], ["O", 0.6355, 0.6216, 0.457], ["O", 0.235, 0.7777, 0.9502], ["Ti", 0.6679, 0.7782, 0.8334], ["O", 0.0627, 0.5596, 0.4654], ["O", 0.2619, 0.3375, 0.7054], ["O", 0.4718, 0.6673, 0.5447], ["O", 0.7604, 0.8261, 0.4854], ["O", 0.3382, 0.6112, 0.8034], ["Si", 0.2925, 0.2323, 0.8658], ["O", 0.8355, 0.1321, 0.8578], ["O", 0.4857, 0.4969, 0.911], ["Ti", 0.1201, 0.9997, 0.6705], ["O", 0.131, 0.6031, 0.9923], ["Ti", 0.9316, 0.2592, 0.7114], ["Ti", 0.6348, 0.1853, 0.6506], ["Si", 0.8117, 0.3735, 0.9346], ["Si", 0.4863, 0.064, 0.8633], ["Si", 0.1994, 0.597, 0.7936], ["O", 0.2163, 0.9273, 0.6346], ["O", 0.0188, 0.8418, 0.8669], ["O", 0.4893, 0.191, 0.6757], ["Si", 0.1514, 0.6657, 0.9486], ["O", 0.7363, 0.2397, 0.4847], ["O", 0.6759, 0.6903, 0.8798], ["O", 0.3247, 0.8401, 0.7603], ["O", 0.3406, 0.4087, 0.9783], ["O", 0.4708, 0.474, 0.4947], ["O", 0.417, 0.1765, 0.8813], ["Si", 0.6597, 0.6199, 0.7534], ["O", 0.9625, 0.4541, 0.5278], ["O", 0.1608, 0.568, 0.539], ["O", 0.133, 0.3468, 0.6078], ["O", 0.2834, 0.3595, 0.8866], ["O", 0.4905, 0.2218, 0.9576], ["O", 0.6608, 0.482, 0.7671], ["O", 0.4559, 0.3525, 0.596], ["Si", 0.8578, 0.0145, 0.6898], ["Ti", 0.4241, 0.4815, 0.6333], ["Ti", 0.3481, 0.8514, 0.9176], ["O", 0.8444, 0.3595, 0.8861], ["O", 0.9877, 0.9197, 0.4705], ["O", 0.6253, 0.0892, 0.8795], ["Ti", 0.3021, 0.6763, 0.5343], ["O", 0.331, 0.941, 0.4553], ["O", 0.5638, 0.11, 0.4557], ["Ti", 0.5778, 0.6282, 0.9194], ["O", 0.5255, 0.6649, 0.7464], ["O", 0.8108, 0.3031, 0.562], ["O", 0.9537, 0.2759, 0.6565], ["O", 0.3345, 0.5248, 0.5764], ["O", 0.4579, 0.7274, 0.9172], ["Ti", 0.0126, 0.0727, 0.5448], ["O", 0.7545, 0.0952, 0.6701], ["O", 0.517, 0.597, 0.6194], ["O", 0.0163, 0.7233, 0.9435], ["O", 0.4213, 0.8721, 0.9791], ["O", 0.2149, 0.5697, 0.9189], ["O", 0.0307, 0.5003, 0.6792], ["O", 0.6452, 0.8248, 0.5549], ["O", 0.7322, 0.2566, 0.9428], ["O", 0.9808, 0.2804, 0.8271], ["O", 0.0233, 0.1468, 0.5929], ["Ti", 0.1787, 0.4743, 0.6995], ["O", 0.7206, 0.6952, 0.7902], ["Ti", 0.9434, 0.8729, 0.9167], ["O", 0.7318, 0.6387, 0.7116], ["Ti", 0.6174, 0.1513, 0.9387], ["O", 0.5902, 0.1251, 0.6026], ["Si", 0.6314, 0.146, 0.4966], ["O", 0.2671, 0.8123, 0.5592], ["O", 0.9204, 0.9407, 0.5501], ["O", 0.3025, 0.1962, 0.4791], ["O", 0.3031, 0.072, 0.7605], ["O", 0.3615, 0.0777, 0.5762], ["Si", 0.7514, 0.0203, 0.8649], ["Si", 0.7714, 0.3958, 0.7745], ["O", 0.2996, 0.2363, 0.8166], ["Ti", 0.3348, 0.4626, 0.9233], ["Ti", 0.4187, 0.3005, 0.7076], ["Si", 0.2304, 0.9483, 0.763], ["O", 0.7995, 0.8929, 0.7057], ["O", 0.5142, 0.7878, 0.8219], ["O", 0.0502, 0.3314, 0.7403], ["O", 0.8019, 0.9349, 0.8999], ["Ti", 0.1798, 0.4967, 0.5951], ["O", 0.6877, 0.0293, 0.5183], ["O", 0.965, 0.9783, 0.6587], ["Ti", 0.5648, 0.7517, 0.5961], ["Ti", 0.7796, 0.7545, 0.6775], ["O", 0.8754, 0.8636, 0.9761]]}, "definitions": "The barrier for holes is the channel's valence edge less the insulator's, and that for electrons is the insulator's conduction edge less the channel's. By our own rule, the glass's valence edge passes over one filled level for every 20 anions, which in oxides usually puts it 0.2 to 0.7 eV under the highest, and with nitrogen can put it further. Its conduction edge passes over up to as many empty levels that are spread over fewer than ten atoms.", "run_times": ["r²SCAN and HSE06 on the channel's crystal in our DFT code (8 atoms): 41 s on 16 vCPUs (AMD EPYC).", "melt, quench and vibrations of the glass with PET-MAD, 6 runs (105 atoms): 3,016 to 3,149 s each on 4 vCPUs (AMD EPYC).", "r²SCAN relaxation of the glass in our DFT code, 6 runs (105 atoms): 225 to 812 s each on 16 vCPUs (AMD EPYC, Intel Xeon).", "levels of the glass in our DFT code, once with HSE06 and twice with dielectric-dependent PBE0, 6 runs (105 atoms): 251 to 456 s each on 16 vCPUs (AMD EPYC, Intel Xeon).", "melt and quench of the insulator on the channel with PET-MAD, 10 runs (235 atoms): 505 to 1,388 s each on 16 vCPUs (AMD EPYC, Intel Xeon).", "r²SCAN relaxation of the stack in our DFT code, 10 runs (235 atoms): 285 to 1,510 s each on 16 vCPUs (AMD EPYC, Intel Xeon)."]}